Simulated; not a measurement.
{"material": "amorphous SiO₂/largely crystalline HfO₂ with an oxide layer of 75% Ce and 25% Ga", "family": "dipole layers between amorphous silica and largely crystalline hafnia", "design": {"dopant": "Ce", "codopant": "Ga", "share": 25}, "added_cations_1e14_per_cm2": {"Ce": 5.44, "Ga": 1.81}, "method": "Learned potentials made this structure. NEP89 quenched the two films, and PET-MAD relaxed them, and then, with every mass set to 25 u, melted the middle of the stack at 5000 K, held it at 3200 K for 4.5 ps, cooled it to 1400 K in 9 ps and then to 100 K, and relaxed it. r²SCAN at 500 eV (PAW, Γ point, dipole correction) then relaxed it for up to 12 steps, towards 0.12 eV/Å. Atoms tagged 0 stayed where the potentials put them, and those tagged 2 moved as one body. The undoped stacks' and crystalline oxides' values were calculated beforehand in the DFT code, with the same PAW files. A threshold shift is the vacuum step of a blank, which is the same stack with a layer of HfO₂, less this stack's.", "check_against_measurements": "This method missed its check: for six elements, differences between mean shifts were 0.32 V off, where 0.25 was allowed and predicting no change gives 0.44. That supports a large change's direction, and not its size. The other quantities are unchecked. No measured shift was compared for Ce. No measured shift was compared for Ga.", "limits": "There is no silicon channel, gate metal or fixed charge, and the layer was put at the interface by hand. The potentials have no explicit long-range electrostatics. PET-MAD's energies favour large dipoles more than r²SCAN's do, so it probably exaggerates differences between layers. The slab's free faces can set its gap. The melt's height is fixed by an assumed volume for each oxide, which the added thickness mostly repeats.", "note": "This is one small glass. Its step scatters from glass to glass by 0.6 to 1.2 V, depending on the layer, so only the mean of many is a prediction. A state's shares are as the DFT code divides it among the atoms, and another division would give other shares.", "zero_of_the_shifts": "The blank only adds HfO₂ to HfO₂, which should shift nothing, yet its vacuum step lies 0.26 ± 0.05 V from that of the stack with no layer, for an unknown cause. So the zero of these shifts is unsure by about that much, and those from the blank were mostly more negative than the measured ones.", "threshold_shift_of_all_cells_V": {"mean": -0.463, "standard_error": 0.065, "cells": 123, "mean_from_the_stack_with_no_layer": -0.201}, "r2SCAN": {"vacuum_step_hafnia_less_silica_eV": -2.114, "slab_gap_eV": 0.673, "highest_filled_state_shares": {"O": 0.94, "Si": 0.03, "Hf": 0.0, "Ce": 0.02, "Ga": 0.01}, "lowest_empty_state_shares": {"O": 0.05, "Si": 0.0, "Hf": 0.0, "Ce": 0.95, "Ga": 0.0}, "threshold_shift_V": 0.543, "largest_force_left_eV_per_angstrom": 0.115, "dopants": {"Ce": {"effective_coordination_number": 5.01, "oxygen_bond_angstrom": 2.233, "share_of_its_oxygens_on_Si": 0.43, "share_of_its_oxygens_on_Hf": 0.71}, "Ga": {"effective_coordination_number": 3.94, "oxygen_bond_angstrom": 1.847, "share_of_its_oxygens_on_Si": 0.88, "share_of_its_oxygens_on_Hf": 0.12}}, "Si_O_Si_bridges": 37, "oxygens_on_one_Si": 22, "O_O_bonds": 0}, "structure_from_the_learned_potentials": {"cell_angstrom": [10.5, 10.5, 29.0], "elements": "O Si Si O O Si Si O O Si O O O O O O Si Si O O O O O Si O O O O O Si O O Si Si Si O O O O O Si O Si O O Si O Si O O O O O O Si Si Si O Si O Si O O O O O Si Si Si O O O O O O O Hf O O Hf Hf O Hf O Hf O O Hf O O O Hf O O Hf O Hf O O Hf O O O O Hf O O O Hf Hf O O O Hf O Hf O Hf O O O Hf O Hf O Hf O O O Hf O O Hf O O Hf O Hf O O O Hf O O Ce Ga Ga Ce O Ce O O O Ce O Ce O O O O O Ce O O O O O", "tags": "01110110100100100000110011110000010110001101001101000110001101001101100012212112121121211212222111121122221221122221211121122112121112212211212211111111111111111111111", "positions_angstrom": [[3.617, 1.126, 7.208], [2.5, 4.495, 11.536], [0.046, 3.055, 10.453], [7.824, 0.71, 9.961], [2.63, 7.328, 5.382], [8.285, 6.055, 12.785], [9.266, 1.872, 12.926], [6.095, 4.151, 5.619], [4.206, 0.284, 15.444], [1.507, 3.139, 6.004], [9.418, 0.23, 5.836], [1.852, 8.136, 9.796], [2.141, 4.634, 5.766], [0.182, 6.115, 5.828], [6.351, 3.072, 9.943], [10.441, 2.784, 5.672], [6.279, 2.517, 5.809], [1.749, 6.162, 6.158], [7.219, 9.412, 6.687], [8.988, 1.961, 7.758], [3.498, 4.789, 17.556], [7.202, 0.895, 18.328], [2.459, 2.173, 5.108], [8.832, 9.543, 6.788], [1.007, 8.352, 12.125], [4.234, 9.165, 10.426], [5.169, 8.852, 13.839], [7.582, 7.467, 13.221], [9.32, 8.074, 6.392], [2.61, 7.685, 8.477], [4.846, 8.746, 6.149], [6.202, 2.205, 7.408], [6.778, 5.261, 6.609], [4.07, 9.17, 14.974], [9.443, 6.507, 6.764], [10.345, 1.551, 9.843], [5.587, 7.091, 11.073], [1.699, 2.822, 7.599], [9.465, 6.393, 8.395], [7.808, 2.2, 5.357], [1.393, 7.25, 11.07], [7.289, 4.825, 13.273], [3.26, 8.761, 5.925], [0.173, 6.334, 10.633], [5.09, 1.649, 5.092], [9.194, 1.832, 6.134], [2.972, 1.486, 9.64], [2.063, 4.454, 16.82], [9.324, 9.931, 8.287], [8.314, 5.911, 11.121], [3.969, 6.852, 8.791], [2.619, 8.9, 7.403], [6.53, 4.688, 8.109], [4.024, 4.181, 11.122], [6.983, 0.649, 11.348], [3.077, 2.262, 8.236], [6.088, 8.315, 7.055], [6.265, 6.781, 6.564], [9.426, 5.704, 9.891], [10.097, 2.885, 12.008], [3.602, 1.123, 5.578], [7.146, 9.736, 12.1], [8.343, 5.433, 6.265], [1.749, 6.509, 7.765], [1.495, 3.769, 10.462], [0.879, 4.364, 17.899], [5.746, 3.326, 8.486], [9.113, 0.902, 8.986], [4.923, 7.836, 9.797], [5.972, 8.356, 8.687], [3.092, 10.142, 5.075], [4.138, 3.494, 8.336], [2.452, 6.129, 11.572], [0.285, 7.937, 21.902], [0.334, 9.689, 23.856], [2.552, 8.946, 14.497], [1.7, 9.687, 22.382], [6.872, 10.147, 16.111], [1.896, 3.186, 15.857], [6.949, 2.68, 22.4], [0.551, 8.059, 19.605], [5.537, 0.935, 21.912], [5.578, 1.049, 16.72], [5.425, 1.099, 11.348], [9.54, 4.431, 23.492], [9.005, 2.868, 16.975], [8.392, 9.684, 23.922], [7.934, 6.205, 18.401], [1.026, 1.247, 17.818], [8.06, 4.43, 22.113], [6.693, 6.205, 20.165], [6.949, 6.181, 22.4], [3.135, 9.685, 23.916], [8.394, 6.184, 23.922], [1.7, 2.686, 22.379], [9.575, 7.322, 18.441], [3.231, 6.988, 17.376], [10.279, 8.669, 14.442], [1.231, 0.992, 14.666], [6.952, 9.682, 22.395], [1.586, 9.709, 20.294], [4.625, 9.736, 19.128], [5.579, 2.68, 23.872], [5.533, 4.43, 21.914], [1.698, 6.187, 22.381], [2.815, 7.937, 22.098], [9.419, 0.13, 16.303], [8.063, 7.932, 22.108], [9.539, 7.933, 23.492], [0.111, 1.744, 16.181], [6.282, 2.609, 15.876], [5.534, 7.926, 21.913], [8.393, 2.68, 23.925], [9.541, 0.934, 23.49], [5.579, 6.179, 23.872], [5.67, 0.789, 19.806], [0.283, 4.436, 21.9], [8.072, 2.882, 18.756], [1.62, 2.708, 20.274], [9.627, 2.344, 19.787], [0.336, 2.686, 23.857], [0.375, 4.282, 19.797], [8.539, 5.624, 16.499], [4.282, 4.434, 23.494], [5.578, 9.683, 23.863], [1.2, 9.846, 13.356], [1.213, 6.152, 20.219], [2.817, 0.935, 22.096], [8.949, 4.722, 19.353], [4.282, 7.933, 23.494], [6.951, 8.034, 18.251], [1.88, 5.937, 16.085], [0.594, 0.901, 19.676], [2.813, 4.439, 22.098], [0.335, 6.184, 23.858], [8.309, 9.593, 17.707], [0.288, 0.94, 21.9], [4.283, 0.933, 23.492], [6.678, 4.439, 18.055], [6.613, 2.723, 20.253], [8.066, 0.933, 22.105], [5.625, 8.108, 19.763], [3.136, 2.686, 23.908], [3.136, 6.187, 23.913], [5.848, 3.61, 11.882], [3.741, 0.38, 10.844], [6.069, 8.231, 12.401], [10.239, 6.931, 15.674], [9.555, 5.897, 13.813], [8.266, 9.53, 14.459], [9.753, 0.328, 12.997], [4.861, 2.993, 13.61], [8.521, 8.199, 16.133], [2.986, 2.191, 14.031], [4.793, 2.0, 18.408], [7.803, 3.946, 15.375], [2.67, 0.513, 12.391], [9.549, 4.098, 9.702], [4.298, 8.168, 16.255], [9.255, 2.485, 14.431], [6.866, 9.691, 20.359], [5.052, 4.426, 19.4], [7.691, 1.805, 12.357], [9.761, 9.848, 19.132], [1.71, 7.986, 18.008], [4.309, 6.691, 19.07], [2.184, 3.828, 12.976]]}, "structure_after_r2SCAN": {"cell_angstrom": [10.5, 10.5, 29.0], "elements": "O Si Si O O Si Si O O Si O O O O O O Si Si O O O O O Si O O O O O Si O O Si Si Si O O O O O Si O Si O O Si O Si O O O O O O Si Si Si O Si O Si O O O O O Si Si Si O O O O O O O Hf O O Hf Hf O Hf O Hf O O Hf O O O Hf O O Hf O Hf O O Hf O O O O Hf O O O Hf Hf O O O Hf O Hf O Hf O O O Hf O Hf O Hf O O O Hf O O Hf O O Hf O Hf O O O Hf O O Ce Ga Ga Ce O Ce O O O Ce O Ce O O O O O Ce O O O O O", "tags": "01110110100100100000110011110000010110001101001101000110001101001101100012212112121121211212222111121122221221122221211121122112121112212211212211111111111111111111111", "positions_angstrom": [[3.617, 1.126, 7.208], [2.481, 4.455, 11.524], [0.032, 3.029, 10.413], [7.836, 0.712, 9.961], [2.63, 7.328, 5.382], [8.283, 6.016, 12.74], [9.261, 1.807, 12.864], [6.095, 4.151, 5.619], [4.249, 0.25, 15.404], [1.507, 3.139, 6.004], [9.418, 0.23, 5.836], [1.844, 8.123, 9.8], [2.141, 4.634, 5.766], [0.182, 6.115, 5.828], [6.353, 3.036, 9.939], [10.441, 2.784, 5.672], [6.279, 2.517, 5.809], [1.749, 6.162, 6.158], [7.219, 9.412, 6.687], [8.988, 1.961, 7.758], [3.523, 4.751, 17.468], [7.239, 0.895, 18.247], [2.459, 2.173, 5.108], [8.832, 9.543, 6.788], [0.978, 8.253, 12.128], [4.253, 9.108, 10.484], [5.259, 8.817, 13.849], [7.597, 7.428, 13.19], [9.32, 8.074, 6.392], [2.61, 7.685, 8.477], [4.846, 8.746, 6.149], [6.202, 2.205, 7.408], [6.778, 5.261, 6.609], [4.103, 9.147, 14.93], [9.443, 6.507, 6.764], [10.366, 1.519, 9.823], [5.607, 7.028, 11.047], [1.699, 2.822, 7.599], [9.465, 6.393, 8.395], [7.808, 2.2, 5.357], [1.394, 7.19, 11.042], [7.286, 4.795, 13.249], [3.26, 8.761, 5.925], [0.188, 6.252, 10.619], [5.09, 1.649, 5.092], [9.194, 1.832, 6.134], [2.97, 1.477, 9.636], [2.088, 4.428, 16.719], [9.324, 9.931, 8.287], [8.321, 5.884, 11.096], [3.969, 6.852, 8.791], [2.619, 8.9, 7.403], [6.53, 4.688, 8.109], [3.992, 4.077, 11.121], [6.977, 0.61, 11.322], [3.077, 2.262, 8.236], [6.088, 8.315, 7.055], [6.265, 6.781, 6.564], [9.428, 5.672, 9.858], [10.04, 2.867, 11.961], [3.602, 1.123, 5.578], [7.159, 9.687, 12.06], [8.343, 5.433, 6.265], [1.749, 6.509, 7.765], [1.48, 3.732, 10.451], [0.908, 4.442, 17.809], [5.746, 3.326, 8.486], [9.117, 0.895, 8.971], [4.935, 7.803, 9.788], [5.972, 8.356, 8.687], [3.092, 10.142, 5.075], [4.138, 3.494, 8.336], [2.478, 6.09, 11.54], [0.302, 7.966, 21.799], [0.351, 9.717, 23.754], [2.605, 8.922, 14.397], [1.716, 9.715, 22.279], [6.909, 10.11, 16.055], [1.886, 3.142, 15.792], [6.965, 2.708, 22.298], [0.547, 8.11, 19.533], [5.554, 0.963, 21.809], [5.634, 1.038, 16.66], [5.421, 1.051, 11.335], [9.557, 4.459, 23.39], [9.06, 2.876, 16.887], [8.409, 9.713, 23.819], [7.923, 6.23, 18.29], [1.093, 1.239, 17.736], [8.077, 4.458, 22.011], [6.661, 6.202, 20.045], [6.965, 6.209, 22.297], [3.152, 9.713, 23.814], [8.411, 6.213, 23.819], [1.716, 2.714, 22.277], [9.426, 7.513, 18.479], [3.184, 6.962, 17.294], [10.282, 8.642, 14.4], [1.245, 0.912, 14.622], [6.968, 9.71, 22.293], [1.628, 9.722, 20.185], [4.633, 9.784, 19.037], [5.595, 2.709, 23.77], [5.55, 4.458, 21.811], [1.715, 6.215, 22.279], [2.831, 7.966, 21.995], [9.447, 0.062, 16.298], [8.08, 7.96, 22.006], [9.555, 7.961, 23.389], [0.135, 1.666, 16.114], [6.38, 2.572, 15.82], [5.551, 7.954, 21.811], [8.41, 2.708, 23.823], [9.557, 0.962, 23.388], [5.596, 6.207, 23.77], [5.716, 0.804, 19.719], [0.3, 4.464, 21.798], [8.105, 2.898, 18.659], [1.653, 2.76, 20.173], [9.663, 2.389, 19.677], [0.352, 2.714, 23.755], [0.381, 4.315, 19.7], [8.646, 5.604, 16.446], [4.298, 4.462, 23.392], [5.595, 9.711, 23.76], [1.218, 9.803, 13.274], [1.212, 6.191, 20.118], [2.834, 0.963, 21.993], [8.955, 4.76, 19.234], [4.299, 7.962, 23.392], [6.862, 8.015, 18.118], [1.945, 5.895, 15.938], [0.641, 0.935, 19.588], [2.83, 4.467, 21.995], [0.351, 6.213, 23.756], [8.359, 9.523, 17.689], [0.305, 0.968, 21.797], [4.3, 0.961, 23.39], [6.67, 4.462, 17.941], [6.637, 2.76, 20.149], [8.082, 0.961, 22.003], [5.594, 8.134, 19.65], [3.153, 2.714, 23.806], [3.153, 6.216, 23.811], [5.834, 3.562, 11.863], [3.746, 0.342, 10.792], [6.071, 8.198, 12.348], [10.297, 6.909, 15.558], [9.559, 5.83, 13.757], [8.221, 9.48, 14.408], [9.764, 0.272, 12.91], [4.872, 2.919, 13.619], [8.54, 8.137, 16.076], [2.981, 2.143, 13.948], [4.852, 2.045, 18.322], [7.885, 3.924, 15.284], [2.643, 0.466, 12.323], [9.535, 4.066, 9.66], [4.278, 8.142, 16.221], [9.27, 2.396, 14.381], [6.886, 9.685, 20.242], [5.073, 4.456, 19.305], [7.667, 1.734, 12.38], [9.794, 9.927, 19.094], [1.606, 7.928, 17.85], [4.267, 6.687, 18.993], [2.15, 3.827, 12.977]]}, "run_times": ["melt and quench of 2 cells with the learned potential PET-MAD, 64 runs (167 atoms): 2,063 to 5,001 s each on 4 vCPUs (AMD EPYC, Intel Xeon).", "r²SCAN relaxation, 128 runs (167 atoms): 434 to 13,799 s each on 16 vCPUs (AMD EPYC, Intel Xeon).", "HSE06 single point, 4 runs (167 atoms): 563 to 1,136 s each on 16 vCPUs (AMD EPYC, Intel Xeon)."]}